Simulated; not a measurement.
{"formula": "Sr2Rh4PtSn3", "space_group": "P-4m2", "property": "Mössbauer parameters", "of": {"nucleus": "119Sn"}, "method": {"name": "r²SCAN", "program": "dft", "known_error": "In our tests its isomer shifts missed 27 measured ones by 0.12 mm/s on average, and its splittings were typically a quarter off, and too large for tin(II)."}, "notes": ["The parameters are for atoms at rest. Velocities are for the γ ray of 23.87 keV. The splitting has the sign of eQVzz, for the excited level's tabulated quadrupole moment Q of −132 mb (Stone, IAEA, INDC(NDS)-0833, 2021). A site's number counts its element's sites in the structure's order.", "The isomer shift is against CaSnO₃ or SnO₂, from the density at the nucleus by a straight line that is fitted to the measured shifts of 27 sites. How well it ranks similar crystals hasn't been tested.", "Spin–orbit coupling is left out, which can move the gradients at and beside Pt and Sn. In our tests it moved some heavy elements' by next to nothing, and Bi's in Bi₂Se₃ by over half."], "structure": {"cell": {"a": 4.454, "c": 10.811}, "sites": [["Sr", "2g", 0, 0.5, 0.2526], ["Rh", "1a", 0, 0, 0], ["Rh", "1b", 0.5, 0.5, 0], ["Rh", "2g", 0, 0.5, 0.6297], ["Pt", "1c", 0.5, 0.5, 0.5], ["Sn", "1d", 0, 0, 0.5], ["Sn", "2g", 0, 0.5, 0.8726]], "relaxed_in": "r²SCAN", "starting_structure": "a calculated one from the Alexandria database"}, "values": {"sites": {"Sn1": {"isomer_shift_mm_per_s": 1.85, "quadrupole_splitting_mm_per_s": 0.7, "Vzz_1e21_V_per_m2": -8.49, "asymmetry": 0, "Vzz_axis": "along c"}, "Sn2": {"isomer_shift_mm_per_s": 1.71, "quadrupole_splitting_mm_per_s": 0.69, "Vzz_1e21_V_per_m2": -8.27, "asymmetry": 0.02, "Vzz_axis": "along c (towards a neighbouring Rh)"}}, "mean_isomer_shift_mm_per_s": 1.76}, "ground_state": {"method": "r²SCAN", "program": "dft", "energy_above_hull_meV_per_atom": 66, "magnetic_order": "none"}, "notes_on_the_results": {"notes": ["By Löwdin's projections, Sn1's valence shell holds 1.36 s and 2.59 p electrons, of which the p orbital along the axis of Vzz holds 0.92 electrons, and the two across it 0.83 each on average; Sn2's valence shell holds 1.30 s and 2.74 p electrons, of which the p orbital along the axis of Vzz holds 0.96 electrons, and the two across it 0.89 each on average. These counts move charge from anions to cations, so they compare only between sites with like neighbours, and to about 0.03 electron. In our tests an imbalance of under 0.2 electron followed the gradient poorly. In a few test crystals an s electron was worth about +3.6 mm/s of shift, and a p electron −0.4."]}, "run_times": {"this_property": ["r²SCAN single point with electric field gradients (10 atoms, 1,960 k-points): 40 s on 16 vCPUs (Intel Xeon).", "r²SCAN single point with electric field gradients (10 atoms, 800 k-points): 60 s on 4 vCPUs (AMD EPYC).", "r²SCAN single point (10 atoms, 384 k-points): 44 s on 4 vCPUs (AMD EPYC).", "Together these used 18 vCPU-minutes."]}}